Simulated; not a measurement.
{"formula": "Tl2CeSnTe4", "space_group": "P2/m", "property": "plasma frequency and Fermi velocity", "method": {"name": "r²SCAN+rVV10", "program": "The DFT code and BoltzTraP2 26.3.1", "known_error": "In our tests on 28 metals, its plasma frequencies missed the measured ones by 13% in the median and were mostly too high, most of all in the magnets Fe and FeSn, at 1.7 and 2.6 times the measured."}, "notes": ["The sums over the Fermi surface are at 300 K, without spin–orbit coupling. The plasma frequency is Drude's, unscreened. All electrons are taken to have one mean free path λ, which isn't calculated. Correlations that make electrons heavier are left out.", "These are the figures of the magnetic order that is given, and can change much with that order.", "Where Ce's 4f states lie at the Fermi level, their correlation can make the real velocity and plasma frequency far lower.", "The remaining notes are on the crystal's structure and ground state.", "r²SCAN leaves the 4f electron of trivalent Ce at the Fermi level, which can make an insulator a metal. A partly filled 4f shell has several states in r²SCAN, and a calculation can end in one that is up to 0.1 eV per atom above the lowest.", "r²SCAN+rVV10 can give a metal moments that are too large, or that the real one lacks, and can choose the wrong order."], "caution": "Some of these results are doubtful; see the notes after them.", "structure": {"cell": {"a": 7.959, "b": 4.399, "c": 8.308, "beta": 107.81}, "sites": [["Tl", "1a", 0, 0, 0], ["Tl", "1e", 0.5, 0.5, 0], ["Ce", "1f", 0, 0.5, 0.5], ["Sn", "1g", 0.5, 0, 0.5], ["Te", "2m", 0.2431, 0, 0.723], ["Te", "2n", 0.2599, 0.5, 0.2772]], "relaxed_in": "r²SCAN+rVV10", "starting_structure": "a calculated one from the Alexandria database"}, "values": {"plasma_frequency_eV": 1.54, "rms_fermi_velocity_1e5_m_per_s": 1.6, "resistivity_times_mean_free_path_1e-16_ohm_m2": 59.3, "lowest_plasma_frequency_eV": 0.82, "highest_plasma_frequency_eV": 2.08, "resistivity_times_mean_free_path_along_best_axis_1e-16_ohm_m2": 36.1, "resistivity_times_mean_free_path_along_worst_axis_1e-16_ohm_m2": 167}, "ground_state": {"method": "r²SCAN+rVV10", "program": "dft", "energy_above_hull_meV_per_atom": 37, "magnetic_order": "antiferromagnetic"}, "notes_on_the_results": {"notes": ["The plasma frequency is 2.08 eV along b, 1.46 at 8° from [101] and 0.82 at 5° from [10−1], with a root mean square of 1.54. On their own k-mesh, these sums have 1.23 states per eV and atom at the Fermi level.", "The resistivity times λ is 36.1 × 10⁻¹⁶ Ω m² along b, 59.2 at 5° from [101] and 167 at 2° from [10−1], with a harmonic mean of 59.3.", "A check of the slopes at some points suggests that the interpolation makes the plasma frequency about 4% too low."]}, "run_times": {"this_property": ["r²SCAN+rVV10 single point with band energies, 38 runs (16 atoms, 168 k-points, spin-polarised): from 3.1 min (bands at 44 k-points) to 28 min (bands at 320 k-points) on 16 vCPUs, summing to 9.3 h.", "BoltzTraP2, band interpolation and Boltzmann transport, 5 runs (16 atoms, 10 bands): from 2 s (44 irreducible k-points) to 19 s (2,060 irreducible k-points) on 4 vCPUs (AMD EPYC), summing to 32 s.", "BoltzTraP2, band interpolation and Boltzmann transport, 2 runs (16 atoms, 10 bands): 86 s (5,640 irreducible k-points) and 9.6 min (11,952 irreducible k-points) on 32 vCPUs.", "Together these used 154 vCPU-hours."]}}